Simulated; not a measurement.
{"formula": "Cr3SnS8", "space_group": "R-3m", "property": "lattice thermal conductivity", "of": {"temperature_K": 300}, "method": {"name": "harmonic phonons by finite displacements in r²SCAN", "program": "Our DFT code for the forces and phonopy 4.13 for the interpolation, with our own scripts for the force constants and sums", "known_error": "In our tests of r²SCAN, 11 of 136 crystals with a measured structure had an imaginary mode, and in 7 crystals whose lowest mode was at 20i to 73i cm⁻¹, VASP's lay within 9 cm⁻¹ of it."}, "notes": ["The electrons are smeared by 0.15 eV, which weakens any anomaly that comes from the Fermi surface.", "The k-points can move a metal's low modes far: in our tests a denser mesh raised one by half in one metal, and made a large imaginary one real in another.", "Wavevectors q are in the reciprocal axes of the conventional cell.", "The values leave out spin–orbit coupling.", "The remaining notes are on the crystal's structure and ground state.", "Without a U, r²SCAN can turn an insulating sulfide or selenide with moments into a metal, as r²SCAN did GaV₄S₈ in our tests, though most such metals had no gap in HSE06 either.", "r²SCAN can give a metal moments that are too large, or that the real one lacks, and can choose the wrong order."], "caution": "Some of these results are doubtful; see the notes after them.", "values": {"conductivity_W_per_m_K": null}, "structure": {"cell": {"a": 6.753, "c": 18.147}, "sites": [["Cr", "9d", 0.5, 0, 0.5], ["Sn", "3a", 0, 0, 0], ["S", "6c", 0, 0, 0.2407], ["S", "18h", 0.1675, 0.8325, 0.5754]], "relaxed_in": "r²SCAN", "starting_structure": "a calculated one from the Materials Project"}, "ground_state": {"method": "r²SCAN", "program": "our DFT code", "energy_above_hull_meV_per_atom": 138, "magnetic_order": "ferromagnetic", "kind_of_order_is_decided_in_this_method": false}, "notes_on_the_results": {"notes": ["No conductivity was calculated, since the Boltzmann equation needs every phonon to be real.", "The imaginary modes weren't calculated again with more k-points, although too few can make one where the bands are steep.", "There are imaginary modes at 4 of the 4 wavevectors that were calculated. The lowest calculated mode is 181i cm⁻¹ at q = (0, 0, 3/2). It has 58% of its kinetic energy on Cr and 42% on S. S moves furthest. So in r²SCAN the crystal would distort at 0 K, but that functional can invent such a mode in a magnetic metal. In our test it gave a stable ferromagnet (hcp Co) a mode of about 250i cm⁻¹ in two codes, where PBEsol has a real one at 266 cm⁻¹.", "The remaining notes are on the crystal's structure and ground state.", "The magnetic order is undecided, since the lowest states are too close to rank with confidence."]}, "run_times": {"this_property": ["Our DFT code, r²SCAN single point, 42 runs (spin-polarised): from 17 s (12 atoms, 400 k-points) to 4.0 min (24 atoms, 200 k-points) on 16 vCPUs, summing to 62 min.", "phonopy, phonon spectrum and thermal properties from given force constants (12 atoms): 2 s on 4 vCPUs (Intel Xeon).", "phonopy, phonon density of states from given force constants (12 atoms): 1 s on 4 vCPUs (Intel Xeon).", "Together these used 17 vCPU-hours."]}}